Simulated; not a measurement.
{"formula": "Sc2IrGe2", "space_group": "P4/mbm", "property": "relaxed structure and formation energy", "method": {"name": "r²SCAN", "program": "dft", "known_error": "On alloys and other crystals with few anions or none in our tests, it missed measured formation enthalpies by 0.05 eV per atom and volumes by 1.5% on average. Its competing phases and elements may have used any of our builds. Put on one zero, their energies agreed within 0.13 meV per atom in nine of ten, but about one magnetic run in fifty ended in another state."}, "notes": ["A learned potential took the relaxation's first steps, and DFT finished it. No distortion of lower symmetry was looked for, except any that an order of spins or orbitals brings, so the crystal may be unstable against one.", "The values with spin–orbit coupling rest on a further run, with no atom moved. All the others leave it out.", "The hull is built from a list of measured and predicted phases of these elements, in the same method. Most of those were relaxed by a learned potential and then loosely by DFT, which in a few left the potential's cell as it was.", "In our tests the cohesive energies of 22 transition metals missed by 0.4 eV per atom on average, and a compound carries its elements' errors in proportion.", "The states at the Fermi level are averaged over about 0.1 eV.", "The formation energy is relative to hcp Sc (ferromagnetic in r²SCAN, unlike the real metal; the moments lower that metal by about 40 meV per Sc atom), fcc Ir and diamond Ge.", "Our list of phases has no other structure of this formula, so none was compared."], "structure": {"cell": {"a": 6.457, "c": 4.152}, "sites": [["Sc", "4g", 0.1722, 0.6722, 0], ["Ir", "2b", 0, 0, 0.5], ["Ge", "4h", 0.3633, 0.8633, 0.5]], "relaxed_in": "r²SCAN", "before_relaxation": {"source": "a calculated one from the Alexandria database", "space_group": "P4/mbm", "cell": {"a": 6.505, "c": 4.16}, "sites": [["Sc", "4g", 0.1715, 0.6715, 0], ["Ir", "2b", 0, 0, 0.5], ["Ge", "4h", 0.3629, 0.8629, 0.5]]}}, "values": {"formation_energy_eV_per_atom": -0.969, "energy_above_hull_meV_per_atom": 9, "cohesive_energy_eV_per_atom": 5.56, "band_gap_eV": 0.0, "states_at_fermi_level_per_eV_per_atom": 0.53, "unenhanced_sommerfeld_coefficient_mJ_per_K2_per_mol_of_atoms": 1.25, "density_g_per_cm3": 8.2, "volume_Å3_per_atom": 17.31, "magnetic_order": "none", "formation_energy_with_spin_orbit_eV_per_atom": -0.963, "band_gap_with_spin_orbit_eV": 0.0, "states_at_fermi_level_with_spin_orbit_per_eV_per_atom": 0.54, "dimensions_of_bonding": 3, "is_polar": false, "nearest_neighbours_Å": {"Ge–Ge": 2.5, "Ir–Ge": 2.51, "Sc–Ge": 2.71}, "neighbours": {"Sc": "6 Ge (2 at 2.71 and 4 at 2.89 Å), 5 Sc (1 at 3.15 and 4 at 3.38 Å) and 4 Ir at 3.17 Å", "Ir": "4 Ge at 2.51 Å and 8 Sc at 3.17 Å [cuboctahedron]", "Ge": "1 Ge at 2.50 Å, 2 Ir at 2.51 Å and 6 Sc (2 at 2.71 and 4 at 2.89 Å)"}, "lowest_mixture_of_other_formulas": [{"formula": "ScIrGe", "space_group": "Pnma", "share_of_atoms": 0.6, "formation_energy_eV_per_atom": -1.035, "structure_is_from": "the Materials Project"}, {"formula": "ScGe", "space_group": "Cmcm", "share_of_atoms": 0.4, "formation_energy_eV_per_atom": -0.895, "structure_is_from": "the Materials Project"}], "energy_above_that_mixture_meV_per_atom": 9}, "notes_on_the_results": {"notes": ["The relaxed crystal is itself among the listed phases, one from OQMD.", "No lower state came from starting with parallel or opposed spins."]}, "run_times": {"relaxation_and_ground_state": ["The learned potential PET-MAD, first guess at the structure, which DFT may not use (10 atoms): 17 s on 4 vCPUs (Intel Xeon).", "r²SCAN single point, 11 runs: from 5 s (10 atoms, 180 k-points, light settings) to 32 s (20 atoms, 96 k-points, spin-polarised, light settings) on 4 vCPUs (AMD EPYC), summing to 2.2 min.", "r²SCAN single point (20 atoms, 96 k-points, spin-polarised, light settings): 10 s on 16 vCPUs (AMD EPYC).", "r²SCAN relaxation (10 atoms, 216 k-points, 4 steps): 19 s on 4 vCPUs (AMD EPYC).", "r²SCAN single point with band energies (10 atoms, 250 k-points, bands at 139 k-points): 9 s on 16 vCPUs (AMD EPYC).", "r²SCAN single point with density of states (10 atoms, 175 k-points, 1,400-point k-mesh for the density of states): 7 s on 16 vCPUs (AMD EPYC).", "r²SCAN+SOC single point with density of states (10 atoms, 175 k-points, 1,400-point k-mesh for the density of states): 27 s on 16 vCPUs (AMD EPYC).", "Together these used 26 vCPU-minutes."]}}